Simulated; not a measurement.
{"formula": "LiSc(CN2)2", "space_group": "Pbcn", "property": "relaxed structure and formation energy", "method": {"name": "r²SCAN", "program": "dft", "known_error": "On compounds other than oxides and halides in our tests, it missed measured formation enthalpies by 0.06 eV per atom and volumes by 1.6% on average. Its competing phases and elements may have used any of our builds. Put on one zero, their energies agreed within 0.13 meV per atom in nine of ten, but about one magnetic run in fifty ended in another state."}, "notes": ["A learned potential took the relaxation's first steps, and DFT finished it. No distortion of lower symmetry was looked for, except any that an order of spins or orbitals brings, so the crystal may be unstable against one.", "The hull is built from a list of measured and predicted phases of these elements, in the same method. Most of those were relaxed by a learned potential and then loosely by DFT, which in a few left the potential's cell as it was.", "In our tests the cohesive energies of 22 transition metals missed by 0.4 eV per atom on average, and a compound carries its elements' errors in proportion.", "A label such as N1 counts that element's sites, in the structure's order.", "The formation energy is relative to bcc Li, hcp Sc (ferromagnetic in r²SCAN, unlike the real metal; the moments lower that metal by about 40 meV per Sc atom), graphite and N₂ molecules.", "Our list of phases has no other structure of this formula, so none was compared.", "The gap in r²SCAN is typically 20 to 30% too narrow, by our tests."], "structure": {"cell": {"a": 9.603, "b": 6.65, "c": 5.756}, "sites": [["Li", "4c", 0, 0.1138, 0.25], ["Sc", "4c", 0, 0.6324, 0.25], ["C", "8d", 0.2511, 0.1205, 0.5843], ["N", "8d", 0.1255, 0.1315, 0.5963], ["N", "8d", 0.1208, 0.3918, 0.072]], "relaxed_in": "r²SCAN", "before_relaxation": {"source": "a guess, made by putting other elements into another crystal's structure, and relaxing or resizing it with learned potentials", "space_group": "Pbcn", "cell": {"a": 9.63, "b": 6.751, "c": 5.744}, "sites": [["Li", "4c", 0, 0.1056, 0.25], ["Sc", "4c", 0, 0.6298, 0.25], ["C", "8d", 0.2492, 0.12, 0.5833], ["N", "8d", 0.1241, 0.1349, 0.5976], ["N", "8d", 0.1236, 0.3975, 0.0685]]}}, "values": {"formation_energy_eV_per_atom": -0.855, "energy_above_hull_meV_per_atom": 0, "cohesive_energy_eV_per_atom": 5.85, "band_gap_eV": 3.23, "gap_is_direct": false, "least_direct_gap_eV": 3.29, "density_g_per_cm3": 2.38, "volume_Å3_per_atom": 11.49, "magnetic_order": "none", "dimensions_of_bonding": 3, "is_polar": false, "nearest_neighbours_Å": {"C–N": 1.21, "Sc–N": 2.17, "Li–N": 2.21}, "neighbours": {"Li": "6 N (2 at 2.21, 2 at 2.33 and 2 at 2.41 Å) [LiN₆ octahedron, angles 80 to 98°]", "Sc": "6 N (2 at 2.17, 2 at 2.19 and 2 at 2.23 Å) [ScN₆ octahedron, angles 80 to 96°]", "C": "2 N at 1.21 and 1.23 Å (180° apart)", "N1": "1 C at 1.21 Å, 1 Sc at 2.17 Å and 2 Li at 2.21 and 2.33 Å", "N2": "1 C at 1.23 Å, 2 Sc at 2.19 and 2.23 Å and 1 Li at 2.41 Å"}, "shortest_distances_of_other_pairs_Å": {"Li–Sc": 3.2, "Li–Li": 3.25, "Sc–Sc": 3.37}, "lowest_mixture_of_other_formulas": [{"formula": "Sc2(CN2)3", "space_group": "R-3c", "share_of_atoms": 0.688, "formation_energy_eV_per_atom": -0.865, "structure_is_from": "the Materials Project"}, {"formula": "Li2CN2", "space_group": "I4/mmm", "share_of_atoms": 0.312, "formation_energy_eV_per_atom": -0.765, "structure_is_from": "the Materials Project"}], "energy_above_that_mixture_meV_per_atom": -22}, "notes_on_the_results": {"notes": ["Through its 6 N, Li shares edges with 2 Li and 4 Sc. Through its 6 N, Sc shares edges with 4 Li and 2 Sc. That count leaves out C.", "The relaxed crystal is itself among the listed phases, one built by analogy with a form of LiYC₂N₄.", "No moments survive from a start with parallel spins.", "The band gap is indirect, from Γ to a point near k = (0.28, 0, 0). At their nearest, the two edges' k-points lie 0.18 Å⁻¹ apart. The least direct gap lies at a point near k = (0.17, 0, 0). Here k is in the reciprocal axes of the conventional cell."]}, "run_times": {"relaxation_and_ground_state": ["The learned potential PET-MAD, first guess at the structure, which DFT may not use (32 atoms): 10 s on 4 vCPUs (AMD EPYC).", "r²SCAN single point (32 atoms, 24 k-points, spin-polarised): 28 s on 4 vCPUs (Intel Xeon).", "r²SCAN single point (32 atoms, 96 k-points): 8 s on 16 vCPUs (AMD EPYC).", "r²SCAN relaxation (32 atoms, 24 k-points, 6 steps): 7 s on 16 vCPUs (AMD EPYC).", "r²SCAN single point with band energies, 2 runs (32 atoms, 24 k-points): 7 s (bands at 27 k-points) and 14 s (bands at 67 k-points) on 16 vCPUs (AMD EPYC).", "Together these used 12 vCPU-minutes."]}}